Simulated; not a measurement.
{"film": "amorphous In–Ga–Zn oxide (In:Ga:Zn = 2:1:1)", "defect": "one added H", "method": "Plane-wave PAW DFT in VASP 6.6.1, with the potentials In_d, Ga_d_GW, Zn, O and H, at 450 eV, in a periodic amorphous cell of about 72 metal atoms, made self-consistent at the one k-point (¼, ¼, ¼). Each run begins with a rough one in PBEsol, which in a charged cell gives a BRMIX warning, as it starts from neutral atoms. Every run is a single point at a structure that r²SCAN relaxed in our DFT code, in a cell that a learned potential had quenched. A defect's structure is a minimum from a search about one site. It needn't be the lowest there, nor its charge the stable one. The cell has one defect for about 100 O, and a uniform background cancels any charge. Its O are matched to the perfect film's by the least movement, which also names any vacant site, and a distance from the defect is from the nearest of that site and its H. r²SCAN and LAK are meta-GGAs, and HSE06 is a screened hybrid. A quadrupole coupling, as NMR sees it, is C_Q = eQV_zz/h, where V_zz is the largest principal value in size of the electric field gradient at the nucleus, with the atoms at rest and no spin. η is that tensor's asymmetry, from 0 to 1, and near 1 the sign of C_Q means little. Q is 2.85783 for ²H, −25.58 for ¹⁷O, 772 for ¹¹⁵In, 107 for ⁷¹Ga and 122 for ⁶⁷Zn, in mb (Pyykkö, Mol. Phys. 116, 1328, 2018), the last good to 8%. The cores are frozen, so their polarisation is left out. The atoms described are any H, any hydroxyl's O, the nearest metal to any H on metal and, where electrons are trapped, the nearby metal or pair of metals whose spheres gain most s electrons in r²SCAN. Beside an H, those must also match the metals that hold the electrons in our DFT code. If that leaves no O or no metal, the most changed one is added, which is that within 4 Å whose 1s level the defect moves most, up or down. In, Ga and Zn count as bonded to O within 2.65, 2.35 and 2.5 Å, and to H within 2.45, 2.2 and 2.25, and H to O within 1.3.", "film's_making": "The film is modelled by 8 cubic, periodic and stoichiometric cells of 171 atoms, with no surface and no hydrogen of their own. A learned potential cooled each from a melt, at 10 K/ps from 1,900 to 700 K, at no pressure. r²SCAN relaxed the cells to zero pressure, though a cube keeps a shear stress of about 1 GPa, and aged them: it put a vacancy (neutral, and +2) or a proton at each O, or a hydride beside each metal atom, relaxed, undid that and relaxed again, and kept any form that was over 0.04 eV lower with no O–O or metal–metal bond. A wider search can still find lower ones. A sputtered or ALD film isn't made so, and its structure may differ.", "known_errors": "Against PySCF's r²SCAN with all electrons in 11 small molecules, the gradients at In, Ga and Zn were on average 10 to 12% too small with the usual potentials, and 2 to 4% with semicore ones, which free the next s and p shells. With either they were about 4% too small at O, and 3% too large at H. In four cells of amorphous InGaZnO₄, semicore potentials raised In's by 10%, Ga's by 9% and Zn's by 4%. No value here is corrected for that. In five defects' cells with the usual potentials, a cutoff of 600 eV or four k-points moved an element's in r²SCAN by under 1% on average. No larger cell was tried, and no second code has repeated a film.", "lab_check": "Against seven measured couplings of Zn, Ga and O in crystalline oxides and hydroxides, r²SCAN's median miss was 20%, which misses our bar of 15%, LAK's 20% and HSE06's 18%. r²SCAN's were 20 to 26% too small at three Ga, 43% at the one Zn, and up to 17% too large at three O. With semicore potentials, which we tried afterwards, its median miss was 18%. We found none at In or H, or in a film.", "series": "Quadrupole couplings: added H atoms in amorphous In–Ga–Zn oxide (In:Ga:Zn = 2:1:1)", "cell": {"name": "cell 2, site 107", "atoms_with_no_defect": "In36 Ga18 Zn18 O99", "side_Å": 13.01, "film's_density_g/cm³": 6.1}, "charge": "−1", "hydrogen_is": "H on metal", "atoms_within_4_Å_of_the_defect_or_described_below,_by_their_numbers_in_this_cell,_xyz_in_Å": "H 171: 0.00 0.00 0.00; Zn 57: 0.64 1.39 0.59; In 1: -0.96 -1.44 0.59; O 100: 2.40 0.62 1.00; O 96: -2.79 -0.41 -0.18; O 151: -0.90 -2.34 -1.45; O 166: 0.81 -2.63 1.05; O 106: 1.06 2.64 -0.79; O 91: -1.50 -0.83 2.58; O 107: 0.05 2.10 2.29; O 149: -1.71 2.69 -0.01; O 117: 2.58 0.19 -1.89; In 32: 2.41 -1.42 1.60; In 8: -2.18 -0.95 -2.40; O 110: -0.27 -0.05 -3.38; Ga 48: -3.14 1.48 -0.31; In 31: -0.31 0.45 3.63; Ga 39: 1.57 0.24 -3.38; Ga 53: -0.50 3.56 -1.12; O 164: -2.73 1.09 -2.44; In 22: 3.04 2.10 -1.08; O 156: 1.47 -0.72 3.51", "about_this_form": ["This form came from a search for H on metal, which usually isn't the lowest at this charge: in r²SCAN a hydroxyl beside a metal–metal bond is often lower.", "The film doesn't go back once this defect is undone, so its changes include a lasting rearrangement."], "nuclei": [{"nucleus": "²H of atom 171", "is": "an H on metal", "neighbours_(and_how_many_O_each_metal_has)": "Zn at 1.64 Å (3 O), In at 1.83 Å (5 O); nearest O at 2.67 and 2.83 Å", "C_Q_MHz": {"r²SCAN": 0.081, "LAK": 0.084, "HSE06": 0.084}, "η": {"r²SCAN": 0.15, "LAK": 0.14, "HSE06": 0.15}}, {"nucleus": "¹⁷O of atom 117", "is": "the most changed O within 4 Å", "neighbours_(and_how_many_O_each_metal_has)": "Ga at 1.80 Å (4 O), Zn at 1.96 Å (4 O), In at 2.12 Å (6 O)", "from_the_defect_Å": 3.21, "in_the_perfect_film": "Ga at 1.83 Å (4 O), Zn at 1.87 Å (3 O), In at 2.12 Å (5 O)", "moved_from_there_Å": 0.14, "in_the_perfect_film_in_r²SCAN": {"C_Q_MHz": 4.95, "η": 0.59}, "C_Q_MHz": {"r²SCAN": 4.63, "LAK": 4.27, "HSE06": 4.85}, "η": {"r²SCAN": 0.76, "LAK": 0.77, "HSE06": 0.74}}, {"nucleus": "⁶⁷Zn of atom 57", "is": "the nearest metal to an H on metal", "neighbours": "O at 1.92, 1.93 and 1.96 Å; H at 1.64 Å; nearest metal Ga at 2.99 Å", "from_the_defect_Å": 1.64, "in_the_perfect_film": "O at 1.89, 1.92, 1.94 and 2.13 Å; nearest metal In at 2.90 Å", "moved_from_there_Å": 0.42, "in_the_perfect_film_in_r²SCAN": {"C_Q_MHz": 29.3, "η": 0.82}, "C_Q_MHz": {"r²SCAN": 11.3, "LAK": 11.3, "HSE06": 11.4}, "η": {"r²SCAN": 0.8, "LAK": 0.77, "HSE06": 0.81}}], "other_atoms_within_4_Å": {"columns": "the atom (and its neighbours), its distance from the defect in Å, C_Q in MHz in the perfect film in r²SCAN, the same here in r²SCAN, LAK and HSE06, and η here in r²SCAN", "rows": ["In 1 (5 O and 1 H, was 6 O) 1.83 116 -124 -126 -129 0.71", "O 100 (In3Zn) 2.67 3.77 5.15 4.82 5.39 0.10", "O 96 (In2GaZn) 2.83 3.08 -2.98 2.84 -3.10 0.99", "O 151 (In3Zn) 2.90 2.07 -2.13 -1.99 -2.17 0.86", "O 166 (In2Ga) 2.95 4.74 5.74 5.31 6.01 0.64", "O 106 (InGaZn) 2.96 4.63 5.24 4.84 5.48 0.80", "O 91 (In3) 3.10 3.45 4.01 3.64 4.28 0.54", "O 107 (In3Zn) 3.10 -1.65 1.84 1.77 1.84 0.71", "O 149 (InGa2) 3.19 4.56 4.45 4.10 4.69 0.67", "In 32 (5 O) 3.22 135 -216 -214 -230 0.80", "In 8 (6 O) 3.38 -246 211 209 223 0.90", "O 110 (In2GaZn) 3.39 -2.62 -2.64 -2.41 -2.78 0.77", "Ga 48 (5 O, was 4 O) 3.49 18.4 15.5 15.8 16.1 0.84", "In 31 (5 O, was 6 O) 3.67 274 355 352 373 0.54", "Ga 39 (4 O) 3.74 -11.6 -15.6 -15.6 -16.3 0.10", "Ga 53 (4 O) 3.76 -11.7 -7.9 -7.9 -8.5 0.22", "O 164 (InGaZn2, was InZn2) 3.82 2.63 1.20 1.07 1.31 0.44", "In 22 (6 O, was 5 O) 3.85 -203 172 171 179 0.55", "O 156 (In2GaZn) 3.88 -0.89 -1.31 -1.22 -1.43 0.54"]}, "run_times": ["r²SCAN ground state, with core levels and field gradients, in VASP, 2 runs (171 to 172 atoms): 487 to 603 s each on 16 vCPUs (AMD EPYC, Intel Xeon).", "LAK ground state, with core levels and field gradients, in VASP (172 atoms): 1,387 s on 16 vCPUs (Intel Xeon).", "HSE06 ground state, with core levels and field gradients, in VASP (172 atoms): 3,500 s on 16 vCPUs (Intel Xeon)."]}